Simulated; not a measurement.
{"material": "amorphous SiO₂/largely crystalline HfO₂ with an oxide layer of Ra, at 3.6×10¹⁴ cations/cm²", "family": "thinner and thicker dipole layers between amorphous silica and largely crystalline hafnia", "design": {"dopant": "Ra", "codopant": null, "share": 50, "cations": 4}, "added_cations_1e14_per_cm2": {"Ra": 3.63}, "method": "Learned potentials made this structure. NEP89 quenched the two films, and PET-MAD relaxed them, and then, with every mass set to 25 u, melted the middle of the stack at 5000 K, held it at 3200 K for 4.5 ps, cooled it to 1400 K in 9 ps and then to 100 K, and relaxed it. r²SCAN at 500 eV (PAW, Γ point, dipole correction) then relaxed it for up to 12 steps, towards 0.12 eV/Å. Atoms tagged 0 stayed where the potentials put them, and those tagged 2 moved as one body. The undoped stacks' and crystalline oxides' values were calculated beforehand in the DFT code, with the same PAW files. A threshold shift is the vacuum step of a blank, which is the same stack with a layer of HfO₂, less this stack's. The blank's layer has as many cations as this one. What HSE06 adds to the blank is taken from a blank with eight. No cell was tested for whether bonds still join the silica to the hafnia.", "check_against_measurements": "At this dose the method failed its check. With La, Al and Y, mean shifts from the blank were 0.165 V off, where predicting no shift gives 0.166, though the three came out in the measured order. From the stack with no layer, which wasn't the check's zero, they were 0.05 V off. The measured values were interpolated or scaled from other doses, and the other elements and quantities are unchecked at this one. No measured shift was compared for Ra.", "limits": "There is no silicon channel, gate metal or fixed charge, and the layer was put at the interface by hand. The potentials have no explicit long-range electrostatics. PET-MAD's energies favour large dipoles more than r²SCAN's do, so it probably exaggerates differences between layers. The slab's free faces can set its gap. The melt's height is fixed by an assumed volume for each oxide, which the added thickness mostly repeats.", "note": "This is one small glass. Its step scatters from glass to glass by 0.6 to 1.2 V, depending on the layer, so only the mean of many is a prediction. A state's shares are as the DFT code divides it among the atoms, and another division would give other shares.", "zero_of_the_shifts": "The blank only adds HfO₂ to HfO₂, which should shift nothing, yet its vacuum step lies 0.21 ± 0.05 V from that of the stack with no layer, for an unknown cause. So the zero of these shifts is unsure by about that much, and those from the blank were mostly more negative than the measured ones.", "threshold_shift_of_all_cells_V": {"mean": -0.875, "standard_error": 0.082, "cells": 128, "mean_from_the_stack_with_no_layer": -0.662}, "r2SCAN": {"vacuum_step_hafnia_less_silica_eV": -0.158, "slab_gap_eV": 3.585, "highest_filled_state_shares": {"O": 0.92, "Si": 0.0, "Hf": 0.05, "Ra": 0.03}, "lowest_empty_state_shares": {"O": 0.67, "Si": 0.12, "Hf": 0.08, "Ra": 0.13}, "threshold_shift_V": -1.245, "largest_force_left_eV_per_angstrom": 0.116, "dopants": {"Ra": {"effective_coordination_number": 5.69, "oxygen_bond_angstrom": 2.777, "share_of_its_oxygens_on_Si": 0.42, "share_of_its_oxygens_on_Hf": 0.58}}, "Si_O_Si_bridges": 47, "oxygens_on_one_Si": 2, "O_O_bonds": 0}, "structure_from_the_learned_potentials": {"cell_angstrom": [10.5, 10.5, 28.0], "elements": "O O O Si O Si Si Si Si O O O Si O O Si O O Si O Si O O Si O Si O Si O Si O O O O O Si O O Si O Si O O O O O O Si O O O O O O O Si O Si Si Si Si O Si O O O O O Si O O O O Hf O Hf Hf O O O O O O O O O Hf Hf O O O Hf O Hf O O O O Hf O Hf O O O Hf O Hf Hf O O O O Hf Hf Hf O Hf Hf O Hf O O O Hf Hf Hf O O O Hf O Hf O O O O O O O O Hf O O O Ra Ra Ra O O Ra O O", "tags": "10100111100101111100001100001000111111010101001000010001111010110101010022122122122221112121112222212211211121221221111211112212122111212111122211111111", "positions_angstrom": [[1.487, 5.616, 12.19], [8.64, 5.703, 7.409], [2.331, 9.814, 9.052], [5.654, 4.928, 6.599], [6.681, 10.021, 8.708], [5.96, 0.944, 8.981], [0.54, 4.293, 11.801], [2.57, 6.322, 11.222], [1.566, 4.79, 9.102], [6.353, 4.644, 8.045], [8.553, 8.902, 7.29], [9.807, 4.349, 12.771], [1.719, 0.686, 8.39], [8.222, 1.171, 11.884], [8.257, 6.336, 11.816], [9.224, 0.004, 11.27], [4.708, 0.626, 9.961], [0.229, 0.436, 11.695], [2.967, 1.622, 5.821], [2.766, 3.223, 5.51], [8.082, 9.222, 8.788], [2.188, 3.916, 7.878], [8.006, 7.882, 9.696], [1.453, 1.464, 11.266], [8.873, 7.211, 5.262], [7.969, 4.474, 8.256], [9.904, 9.843, 5.25], [2.728, 4.519, 6.463], [7.138, 3.729, 11.918], [0.227, 0.651, 5.791], [0.451, 7.987, 6.631], [4.494, 1.259, 5.327], [6.008, 5.813, 10.647], [9.07, 10.226, 9.679], [8.279, 4.6, 9.814], [2.912, 8.315, 9.248], [1.367, 1.629, 9.657], [6.345, 8.081, 11.713], [8.563, 2.838, 5.868], [1.25, 2.837, 12.104], [8.208, 5.837, 5.838], [6.882, 2.001, 9.839], [2.876, 1.287, 7.415], [4.656, 9.795, 12.469], [8.455, 3.114, 7.481], [5.592, 3.574, 5.734], [2.031, 7.678, 10.489], [9.53, 8.482, 6.077], [0.432, 0.506, 7.406], [6.58, 5.996, 5.791], [1.726, 0.815, 5.128], [2.846, 5.256, 10.017], [4.114, 5.325, 6.725], [0.811, 6.047, 8.417], [7.326, 1.817, 5.452], [7.901, 7.854, 11.317], [2.898, 1.034, 11.766], [4.44, 0.56, 11.598], [5.171, 7.196, 10.991], [1.43, 6.865, 7.165], [6.974, 2.157, 11.441], [1.761, 5.754, 6.014], [7.419, 5.114, 11.071], [0.47, 4.23, 10.158], [8.563, 4.352, 5.182], [3.975, 6.671, 11.978], [5.712, 1.647, 7.566], [4.469, 8.003, 9.748], [5.797, 2.002, 5.995], [8.798, 9.053, 11.98], [2.737, 7.598, 7.796], [9.898, 2.016, 5.486], [8.191, 3.038, 21.058], [9.665, 10.037, 22.443], [1.551, 1.268, 19.248], [9.666, 3.037, 22.443], [1.827, 8.287, 21.34], [6.766, 8.28, 19.195], [0.461, 4.785, 22.81], [2.94, 6.537, 21.055], [9.253, 6.46, 17.206], [5.662, 6.539, 20.861], [8.52, 1.288, 22.871], [3.268, 4.787, 22.869], [8.189, 6.54, 21.059], [1.493, 4.744, 18.939], [5.256, 3.124, 18.786], [2.839, 8.292, 17.584], [0.46, 8.288, 22.813], [6.746, 4.807, 19.212], [5.66, 10.037, 20.862], [5.487, 10.025, 18.751], [4.194, 4.812, 18.885], [0.144, 6.518, 18.715], [0.414, 3.036, 20.855], [5.709, 1.286, 22.818], [2.943, 3.037, 21.054], [8.52, 8.289, 22.872], [4.414, 3.036, 22.445], [4.095, 10.038, 17.08], [7.078, 1.288, 21.347], [3.267, 1.288, 22.868], [1.407, 6.796, 17.175], [8.127, 4.741, 15.423], [7.079, 4.788, 21.345], [8.269, 8.402, 15.468], [5.33, 6.491, 18.736], [0.294, 10.018, 18.791], [0.411, 10.036, 20.856], [6.584, 3.17, 17.258], [0.412, 6.538, 20.856], [8.521, 4.79, 22.87], [7.955, 8.11, 17.368], [7.076, 8.288, 21.348], [1.83, 4.785, 21.34], [4.245, 1.284, 19.008], [2.622, 4.858, 17.143], [2.833, 1.262, 17.597], [9.517, 4.766, 18.993], [4.411, 10.036, 22.446], [9.565, 8.452, 18.618], [1.553, 10.033, 17.202], [3.878, 3.003, 17.047], [8.046, 4.81, 17.489], [1.828, 1.287, 21.339], [9.665, 6.538, 22.442], [6.957, 10.018, 17.296], [5.709, 4.786, 22.815], [1.716, 4.673, 15.46], [4.412, 6.536, 22.445], [5.664, 3.036, 20.861], [7.802, 1.474, 17.323], [6.671, 6.504, 17.216], [7.544, 1.463, 15.345], [3.267, 8.287, 22.867], [3.909, 6.58, 17.049], [0.46, 1.288, 22.81], [9.17, 3.063, 17.215], [1.593, 8.283, 19.235], [9.524, 0.994, 18.422], [0.115, 2.996, 18.699], [2.939, 10.037, 21.055], [8.189, 10.038, 21.058], [5.708, 8.287, 22.82], [5.985, 3.7, 14.744], [10.381, 2.677, 14.803], [9.962, 6.484, 14.625], [6.754, 1.321, 19.157], [1.334, 2.636, 17.153], [6.259, 9.748, 14.567], [5.569, 1.729, 12.155], [4.262, 8.296, 18.986]]}, "structure_after_r2SCAN": {"cell_angstrom": [10.5, 10.5, 28.0], "elements": "O O O Si O Si Si Si Si O O O Si O O Si O O Si O Si O O Si O Si O Si O Si O O O O O Si O O Si O Si O O O O O O Si O O O O O O O Si O Si Si Si Si O Si O O O O O Si O O O O Hf O Hf Hf O O O O O O O O O Hf Hf O O O Hf O Hf O O O O Hf O Hf O O O Hf O Hf Hf O O O O Hf Hf Hf O Hf Hf O Hf O O O Hf Hf Hf O O O Hf O Hf O O O O O O O O Hf O O O Ra Ra Ra O O Ra O O", "tags": "10100111100101111100001100001000111111010101001000010001111010110101010022122122122221112121112222212211211121221221111211112212122111212111122211111111", "positions_angstrom": [[1.348, 5.578, 12.143], [8.64, 5.703, 7.409], [2.31, 9.798, 9.042], [5.654, 4.928, 6.599], [6.681, 10.021, 8.708], [5.938, 0.927, 8.959], [0.385, 4.262, 11.732], [2.482, 6.29, 11.231], [1.545, 4.774, 9.096], [6.353, 4.644, 8.045], [8.553, 8.902, 7.29], [9.506, 4.318, 12.467], [1.719, 0.686, 8.39], [8.256, 1.157, 11.845], [8.183, 6.343, 11.824], [9.234, -0.042, 11.26], [4.605, 0.65, 9.814], [0.251, 0.361, 11.678], [2.967, 1.622, 5.821], [2.766, 3.223, 5.51], [8.082, 9.222, 8.788], [2.188, 3.916, 7.878], [7.953, 7.883, 9.686], [1.405, 1.484, 11.278], [8.873, 7.211, 5.262], [7.969, 4.474, 8.256], [9.904, 9.843, 5.25], [2.728, 4.519, 6.463], [6.968, 3.624, 11.904], [0.227, 0.651, 5.791], [0.451, 7.987, 6.631], [4.494, 1.259, 5.327], [5.98, 5.772, 10.716], [9.087, 10.21, 9.658], [8.226, 4.572, 9.825], [2.896, 8.294, 9.264], [1.347, 1.615, 9.655], [6.28, 8.084, 11.717], [8.563, 2.838, 5.868], [1.064, 2.818, 12.116], [8.208, 5.837, 5.838], [6.853, 1.949, 9.832], [2.876, 1.287, 7.415], [4.24, 9.554, 12.048], [8.455, 3.114, 7.481], [5.592, 3.574, 5.734], [1.985, 7.653, 10.476], [9.53, 8.482, 6.077], [0.432, 0.506, 7.406], [6.58, 5.996, 5.791], [1.726, 0.815, 5.128], [2.804, 5.228, 10.03], [4.114, 5.325, 6.725], [0.811, 6.047, 8.417], [7.326, 1.817, 5.452], [7.834, 7.843, 11.31], [2.916, 1.236, 11.745], [4.318, 0.471, 11.422], [5.115, 7.157, 11.01], [1.43, 6.865, 7.165], [6.934, 2.051, 11.435], [1.761, 5.754, 6.014], [7.402, 5.038, 11.138], [0.428, 4.178, 10.085], [8.563, 4.352, 5.182], [3.893, 6.629, 11.981], [5.712, 1.647, 7.566], [4.445, 7.906, 9.714], [5.797, 2.002, 5.995], [8.763, 9.028, 11.95], [2.737, 7.598, 7.796], [9.898, 2.016, 5.486], [7.34, 2.626, 20.837], [8.814, 9.625, 22.221], [0.732, 0.856, 19.022], [8.816, 2.625, 22.222], [0.976, 7.875, 21.118], [5.94, 7.863, 18.973], [-0.39, 4.373, 22.589], [2.09, 6.125, 20.834], [8.451, 6.061, 17.009], [4.81, 6.127, 20.64], [7.668, 0.876, 22.65], [2.417, 4.375, 22.648], [7.338, 6.128, 20.838], [0.675, 4.352, 18.75], [4.466, 2.705, 18.541], [2.039, 7.883, 17.394], [-0.391, 7.876, 22.592], [5.923, 4.392, 18.982], [4.809, 9.626, 20.64], [4.673, 9.616, 18.519], [3.382, 4.384, 18.649], [-0.674, 6.11, 18.504], [-0.437, 2.624, 20.634], [4.858, 0.875, 22.597], [2.092, 2.626, 20.833], [7.669, 7.878, 22.65], [3.563, 2.624, 22.224], [3.282, 9.626, 16.871], [6.227, 0.877, 21.125], [2.416, 0.876, 22.647], [0.603, 6.391, 16.973], [7.431, 4.319, 15.192], [6.228, 4.376, 21.124], [7.563, 8.046, 15.29], [4.522, 6.072, 18.503], [-0.523, 9.609, 18.57], [-0.44, 9.624, 20.635], [5.796, 2.749, 17.013], [-0.439, 6.126, 20.635], [7.67, 4.378, 22.649], [7.156, 7.694, 17.15], [6.225, 7.877, 21.127], [0.979, 4.374, 21.118], [3.422, 0.875, 18.789], [1.819, 4.415, 16.945], [2.022, 0.858, 17.384], [8.702, 4.359, 18.773], [3.56, 9.625, 22.225], [8.748, 8.054, 18.407], [0.74, 9.614, 16.979], [3.102, 2.573, 16.808], [7.259, 4.402, 17.221], [0.978, 0.876, 21.118], [8.814, 6.126, 22.221], [6.139, 9.613, 17.077], [4.858, 4.375, 22.594], [0.989, 4.345, 15.225], [3.561, 6.124, 22.224], [4.813, 2.625, 20.64], [7.024, 1.069, 17.107], [5.863, 6.091, 16.98], [6.879, 1.06, 15.14], [2.416, 7.875, 22.646], [3.103, 6.176, 16.862], [-0.391, 0.876, 22.589], [8.38, 2.647, 17.024], [0.77, 7.877, 19.023], [8.713, 0.58, 18.233], [-0.697, 2.595, 18.484], [2.088, 9.626, 20.834], [7.338, 9.626, 20.837], [4.857, 7.875, 22.599], [5.229, 3.245, 14.511], [9.515, 2.495, 14.588], [9.509, 6.27, 14.571], [5.928, 0.919, 18.938], [0.567, 2.311, 16.959], [5.572, 9.392, 14.374], [5.578, 1.412, 12.104], [3.447, 7.888, 18.789]]}, "run_times": ["melt and quench of 2 cells with the learned potential PET-MAD, 64 runs (152 atoms): 1,861 to 4,522 s each on 4 vCPUs (AMD EPYC, Intel Xeon).", "r²SCAN relaxation, 128 runs (152 atoms): 225 to 1,373 s each on 16 vCPUs (AMD EPYC, Intel Xeon).", "HSE06 single point, 4 runs (152 atoms): 377 to 443 s each on 16 vCPUs (AMD EPYC)."]}